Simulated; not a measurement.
{"formula": "Zr3Ge", "space_group": "P4_2/n", "property": "core-level shift in X-ray photoemission", "of": {"line": "Ge 3d", "reference": "germanium, in space group 227"}, "method": {"name": "r²SCAN without spin–orbit coupling, with a core electron lifted to the Fermi level on one atom in a supercell of 64 atoms, and the valence electrons relaxed (ΔSCF). Our own script subtracts the reference crystal's result", "program": "VASP 6.6.1, with our DFT code and pydefect 0.10.1 for a charged supercell's images", "known_error": "In our tests on 43 lines of metals it missed the measured shifts by 0.3 eV on average, and Pd's and Pt's in intermetallics were about 0.6 too high."}, "notes": ["The reference is counted from its valence band's top, so the shift is higher than it would be from its Fermi level, by up to its gap. The reference's hole is corrected for its periodic images, and that is subtracted with it.", "A positive shift is a higher binding energy than the reference's. The initial-state part is from the level's depth in the ground state, and the screening part is positive where the hole is screened less well than in the reference. Satellites, vibrations and surfaces are left out.", "The level's depth is from the crystal's own cell, and the screening part from two runs of the supercell with the same settings, with the hole and without. There the hole's atom is a species of its own, and the others may have softer PAW files.", "The reference was calculated at its measured structure."], "structure": {"origin_choice": 2, "cell": {"a": 11.108, "c": 5.475}, "sites": [["Zr", "8g", 0.0342, 0.5701, 0.2425], ["Zr", "8g", 0.1106, 0.2229, 0.0287], ["Zr", "8g", 0.1434, 0.6682, 0.7174], ["Ge", "8g", 0.0454, 0.2083, 0.5371]], "relaxed_in": "r²SCAN", "starting_structure": "a calculated one from the Materials Project"}, "values": {"binding_energy_from_the_fermi_level_eV": 27.97, "binding_energy_shift_eV": -1.39, "initial_state_part_eV": -1.19, "screening_part_eV": -0.21, "counted_from": "the Fermi level", "reference_counted_from": "the valence band's top"}, "ground_state": {"method": "r²SCAN", "program": "our DFT code", "energy_above_hull_meV_per_atom": 8, "magnetic_order": "none"}, "run_times": {"this_property": ["Our DFT code, r²SCAN DFPT permittivity and Born charges with their ground state (2 atoms, 9×9×9 k-mesh, further k-points of its own for the field's response): 6 s on 4 vCPUs (AMD EPYC).", "pydefect, image-charge correction: 3 s on 4 vCPUs (AMD EPYC).", "Its runs, timed or not, include those on its reference."]}}